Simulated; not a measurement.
{"formula": "Tl2O", "space_group": "R-3m", "property": "relaxed structure and ground state", "method": {"name": "PBEsol", "program": "dft", "in_general": "The crystal is relaxed with density functional theory in a plane-wave PAW code, using PBEsol, a GGA functional, with spin. DFT starts from a learned potential's guess (PET-MAD or PET-OMat) where that lies near the starting structure, and from the starting structure too where the guess goes far. A few collinear magnetic orders are tried wherever a moment survives, and the relaxation keeps the starting symmetry unless such an order lowers it. All this is at 0 K, for perfectly ordered crystals, without zero-point energy, spin–orbit coupling, a Hubbard U or long-range dispersion forces.", "caveats": ["Spin–orbit coupling, which is left out, may narrow or close this gap. In our tests on 202 insulators with thallium, pooled over methods from PBE and r²SCAN to hybrids and G₀W₀, it took 0.15 eV off the gap in the median, and up to 1.0."]}, "structure": {"cell": {"a": 3.507, "c": 37.834}, "sites": [["Tl", "6c", 0, 0, 0.1228], ["Tl", "6c", 0, 0, 0.2901], ["O", "6c", 0, 0, 0.4165]], "relaxed_in": "PBEsol", "starting_structure": "a measured one from the Crystallography Open Database", "before_relaxation": {"space_group": "R-3m", "cell": {"a": 3.516, "c": 37.84}, "sites": [["Tl", "6c", 0, 0, 0.123], ["Tl", "6c", 0, 0, 0.29], ["O", "6c", 0, 0, 0.417]]}}, "values": {"volume_Å3_per_atom": 22.39, "density_g_per_cm3": 10.5, "formation_energy_eV_per_atom": -0.56, "band_gap_eV": 0.4, "least_direct_gap_eV": 0.47, "magnetic_order": "none"}, "measured": ["Measured at an unlisted temperature: a = 3.516 Å and c = 37.840 Å (Sabrowsky, Zeitschrift für anorganische und allgemeine Chemie 381, 266, 1971; COD 1528007). The relaxed volume is 0.5% smaller. In the measured cell, the relaxed fractional coordinates put every atom within 0.02 Å of its measured place."], "notes_on_the_results": {"notes": ["Relaxed Tl₂O: space group R-3m, 6 atoms in the primitive cell, 22.39 Å³ per atom, 10.50 g/cm³", "Neighbours: Tl1 has 3 O at 2.52 Å [TlO₃ trigonal pyramid]. Tl2 has 3 O at 2.53 Å [TlO₃ trigonal pyramid]. O has 6 Tl (3 at 2.52 and 3 at 2.53 Å) [OTl₆ octahedron]. The shortest Tl–Tl distance is 3.51 Å.", "The strongest bonds, judged by their lengths, form layers, and the shortest contact between those is Tl–Tl at 3.85 Å.", "Formation energy: −0.560 eV per atom, from hcp Tl (space group P6_3/mmc) and O₂ molecules.", "Magnetism: no moments survive from a start with parallel spins.", "Band gap (PBEsol): 0.40 eV, indirect, from a point near k = (0.06, 0.06, 0) to the zone-boundary point k = (0.5, 0, 0.5). The least direct gap is 0.47 eV, at Γ. Spin–orbit coupling, which is left out, may narrow or close this gap. In our tests on 202 insulators with thallium, pooled over methods from PBE and r²SCAN to hybrids and G₀W₀, it took 0.15 eV off the gap in the median, and up to 1.0. Here k is in the reciprocal axes of the conventional cell."]}, "run_times": {"this_calculation": ["PBEsol single point, 3 runs (6 atoms): from 6 s (98 k-points, light settings) to 8 s (100 k-points, spin-polarised) on 4 vCPUs (AMD EPYC), summing to 21 s.", "PBEsol relaxation, 2 runs (6 atoms): 6 s (289 k-points, 4 steps) and 17 s (128 k-points, 8 steps) on 4 vCPUs (AMD EPYC).", "PBEsol single point with band energies, 4 runs (6 atoms, 196 k-points): from 4 s (bands at 37 k-points) to 12 s (bands at 112 k-points) on 4 vCPUs (AMD EPYC), summing to 32 s.", "Together these used 5.1 vCPU-minutes."]}}